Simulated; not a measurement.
{"formula": "KCoF3", "space_group": "Pm-3m", "property": "the elastic constants, and the bulk, shear and Young's moduli, in a hybrid", "method": {"name": "small strains in a hybrid, starting from the crystal as relaxed in HSEsol", "program": "dft", "run_in": "HSEsol", "as_run": ["There are no reliable elastic constants in HSEsol. A cell loses over half of its gap, as it does where the electrons end in another state."], "in_general": "The crystal is strained slightly along each independent direction, in the hybrid that relaxed it and its own magnetic order. Each cell's atoms are relaxed on a coarse k-mesh, and r²SCAN's change of stress on a fine one corrects for that, except in a magnetic or correlated insulator, or where a strain nearly closes r²SCAN's gap. The moduli are Hill's means at 0 K. The DFT code relaxes the crystal and each strained cell's atoms, and gives the stresses. Our own scripts combine them and fit the constants."}, "caution": "Some of these results are doubtful; see the notes after them.", "structure": {"cell": {"a": 4.026}, "sites": [["K", "1a", 0, 0, 0], ["Co", "1b", 0.5, 0.5, 0.5], ["F", "3c", 0, 0.5, 0.5]], "relaxed_in": "HSEsol", "starting_structure": "a measured one from the Crystallography Open Database"}, "values": {"bulk_modulus_in_GPa": null, "shear_modulus_in_GPa": null, "Young's_modulus_in_GPa": null}, "notes_on_the_results": {"notes": ["There are no reliable elastic constants in HSEsol. A cell loses over half of its gap, as it does where the electrons end in another state.", "A linear fit to the stresses all the same gives, in GPa, C₁₁ = 160, C₁₂ = 45.8, C₄₄ = 40.3 (atoms relaxed under strains of about 1%). Hill's mean of those gives a bulk modulus of 84.0 GPa and a shear modulus of 46.4 GPa. These numbers may be far off, and don't count as results."]}, "run_times": {"this_calculation": ["HSEsol relaxation in a fixed cell for the elastic constants, 3 runs (10 atoms, 5×5×5 k-mesh, spin-polarised): from 2.5 min (1 step) to 13 min (8 steps) on 16 vCPUs, summing to 20 min."]}}